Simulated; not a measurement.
{"formula": "HfCoSi", "space_group": "Pnma", "property": "dilute substitutional solute", "of": {"solute": "As"}, "method": {"name": "r²SCAN supercell, relaxed in a fixed cell and corrected for its strain", "program": "dft", "known_error": "In pure non-magnetic metals, plain r²SCAN missed 22 measured heats of solution by 0.13 eV on average and up to 0.5, 32 changes of volume by 0.6 Å³ and up to 3.8, with transition metals' the worst, and 18 bindings with a vacancy by 0.07 eV and up to 0.2, and all three heats at saturation were 0.3 to 0.7 eV too high; no compound was checked; no magnet was checked in this functional."}, "notes": ["One atom of As took the place of one of Si or Co or Hf in a ferromagnetic supercell of 48 atoms that repeats every 9.5 Å, and the atoms were relaxed in the fixed cell. Each of three unlike sites was calculated.", "The values leave out spin–orbit coupling.", "The remaining notes are on the crystal's structure and ground state.", "r²SCAN can give a metal moments that are too large, or that the real one lacks, and can choose the wrong order."], "values": {"replaces": "Si", "heat_of_solution_from_its_element_eV": -1.62, "chemical_potential_of_the_replaced_atom_for_that_heat_from_its_element_eV": -1.59, "heat_of_solution_at_saturation_eV": 0.01, "change_of_volume_Å3_per_solute_atom": 1.2}, "structure": {"cell": {"a": 6.351, "b": 3.86, "c": 7.017}, "sites": [["Hf", "4c", 0.0041, 0.25, 0.1941], ["Co", "4c", 0.1508, 0.25, 0.5649], ["Si", "4c", 0.2834, 0.25, 0.8924]], "relaxed_in": "r²SCAN", "starting_structure": "a calculated one from the Materials Project"}, "ground_state": {"method": "r²SCAN", "program": "dft", "energy_above_hull_meV_per_atom": 0, "magnetic_order": "ferromagnetic"}, "notes_on_the_results": {"notes": ["Its heat of solution on Si is −1.62 eV, counted from black As (space group Cmce, not its usual form), so dissolving it gives off heat. That is for the growth of the host that favours the solute most, with a chemical potential, counted from the element at 0 K, of −1.59 eV for Si, in equilibrium with solid HfCo from the Materials Project. The heat would be 1.01 eV on Co and 2.37 eV on Hf, in the growth that favours each. So those differences needn't be site preferences. The As prefers the site of Si to that of Co by 3.09 eV where the host is grown poorest in Si, the site of Si to that of Co by 2.21 eV where it is poorest in Co, and the site of Si to that of Co by 1.55 eV where it is poorest in Hf. At saturation the heat on Si is 0.01 eV, with chemical potentials, counted from the elements at 0 K, of −1.63 eV for As and −1.59 eV for Si, in equilibrium with solid HfCo from the Materials Project, solid Hf₆Co₁₆Si₇ from the Materials Project and solid HfAs from the Materials Project. With little or no cost even then, it may dissolve far beyond the dilute limit, or form a compound that isn't listed.", "With the As on Si, relaxing moves the nearest atoms: 4 Co by 0.03 Å outwards on average; 5 Hf by 0.02 Å outwards on average. The As ends 0.06 Å off the site, and as nearest neighbours has 4 Co at 2.38 to 2.45 Å and 5 Hf at 2.73 to 2.76 Å. By the cell's stress and the host's bulk modulus, each atom of As would swell the crystal by 1.2 Å³, or 8% of a mean atom's volume. The As has next to no moment. It changes the crystal's net moment by −0.18 μB.", "On Co the As would change the volume by +5.0 Å³, ends 0.51 Å off the site, and has 4 Si at 2.45 to 2.80 Å and 5 Hf at 2.71 to 2.77 Å. On Hf it would change the volume by −0.2 Å³, and has 6 Si at 2.53 to 3.13 Å, 6 Co at 2.54 to 3.49 Å and 3 Hf at 2.86 to 3.34 Å.", "No site between the atoms was calculated. Each cell was relaxed again after the As had been pushed 0.3 Å off its place, so that no symmetry could hold it. That gained no more than 0.02 eV. A lower form may still have been missed. Zero-point motion and the entropy of vibrations are left out."]}, "run_times": {"this_property": ["Choice of a supercell: 2 s on 16 vCPUs (Intel Xeon).", "r²SCAN single point, 6 runs (spin-polarised): from 29 s (12 atoms, 864 k-points) to 7.1 min (48 atoms, 6×6×6 k-mesh) on 16 vCPUs (AMD EPYC), summing to 20 min.", "r²SCAN relaxation in a fixed cell, 9 runs (48 atoms, 3×3×3 k-mesh, spin-polarised): from 1.7 min (5 steps) to 3.1 min (6 steps) on 16 vCPUs, summing to 20 min.", "Together these used 11 vCPU-hours.", "Its runs, timed or not, include those on the perfect crystal, but not any shared ones behind its elements' energies and its competing phases."]}}